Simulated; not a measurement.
{"formula": "C3H6MnN4O4", "space_group": "Pca2_1", "property": "surface energy and band edges", "of": {"face": "(1 0 0)", "termination": "half a plane of H, with O at 0.41 Å beneath it as cut"}, "method": {"name": "r²SCAN+rVV10 on a slab, with HSE06 for the band edges that are marked so", "program": "dft", "known_error": "Magnets with a gap are untested, and on ten faces of other crystals ionisation energies were on average 0.8 eV too low in r²SCAN and 0.4 eV off in HSE06, and up to 1.7 and 1.1 too low."}, "notes": ["The slab was started in the crystal's magnetic order, and no other was tried at the face.", "The band edges are the crystal's own, and leave out the face's states in the gap.", "Layers, chains or molecules can stay where the learned potential left them, with forces under the limit, so the outer atoms' moves are unsure.", "The moments are sizes, for each element's outermost atoms, however deep those lie. Each is within a sphere whose radius is about 0.4 of its atom's shortest bond, so a change in that bond at the face changes the value by that alone.", "The cut leaves half of one plane on each side, and a face that ends in a whole plane can have very different values.", "The cut breaks 2.9 Mn–N (2.22 Å) and 2.9 Mn–O (2.19 Å) bonds per nm², besides 2.9 H···N (1.72 Å) hydrogen bonds, for the two new faces together.", "The slab's atoms weren't shaken in DFT, so any distortion that orders the orbitals at the face may have been missed. In our tests with a U on six faces whose ions have a choice of orbitals, shaking lowered two surface energies, by 12 and 23%.", "The slab is bare and stoichiometric. A learned potential (PET-OMat) chose its cut and starting positions, from which r²SCAN+rVV10 relaxed it, with its middle held. A reconstruction may have been missed.", "The remaining notes are on the crystal's structure and ground state.", "Without a U, the gap in r²SCAN+rVV10 of a compound with moments on an open d shell can be several times too narrow.", "r²SCAN+rVV10 can choose the wrong magnetic order, or give one to a crystal that really has none."], "caution": "Some of these results are doubtful; see the notes after them.", "values": {"surface_energy_J_per_m2": 0.56, "ionisation_energy_eV": 4.97, "electron_affinity_eV": 2.13, "ionisation_energy_hse06_eV": 6.22, "electron_affinity_hse06_eV": 1.45, "gap_at_face_eV": 2.22, "filled_surface_states_above_valence_top_eV": 0.11, "empty_surface_states_below_conduction_bottom_eV": 0.51, "tensile_surface_stress_averaged_over_directions_N_per_m": 0.1, "outer_atoms_move_out_from_slab_middle_A": {"H": -0.18}, "moment_within_spheres_of_topmost_atoms_μB": {"Mn": 3.95}, "their_moment_within_spheres_in_the_crystal_μB": {"Mn": 4.2}}, "structure": {"cell": {"a": 9.741, "b": 8.371, "c": 8.108}, "sites": [["Mn", "4a", 0.0617, 0.2474, 0], ["C", "4a", 0.1849, 0.9913, 0.4661], ["C", "4a", 0.2477, 0.7021, 0.423], ["C", "4a", 0.2496, 0.8667, 0.855], ["O", "4a", 0.0442, 0.2464, 0.7287], ["O", "4a", 0.0657, 0.9675, 0.5217], ["O", "4a", 0.0718, 0.2669, 0.2626], ["O", "4a", 0.2506, 0.1179, 0.4949], ["N", "4a", 0.1413, 0.632, 0.4984], ["N", "4a", 0.1465, 0.6021, 0.9146], ["N", "4a", 0.1836, 0.4852, 0.5371], ["N", "4a", 0.1899, 0.468, 0.986], ["H", "4a", 0.0018, 0.3299, 0.3241], ["H", "4a", 0.0546, 0.1497, 0.6622], ["H", "4a", 0.0903, 0.3306, 0.6645], ["H", "4a", 0.1486, 0.2498, 0.3362], ["H", "4a", 0.1442, 0.8998, 0.8265], ["H", "4a", 0.1907, 0.8682, 0.2403]], "relaxed_in": "r²SCAN+rVV10", "starting_structure": "a measured one from the Crystallography Open Database", "slab": {"atoms": 216, "thickness_A": 29.2, "surface_cell": {"a": 8.11, "b": 8.37, "gamma": 90.0}}}, "ground_state": {"method": "r²SCAN+rVV10", "program": "dft", "energy_above_hull_meV_per_atom": 175, "magnetic_order": "antiferromagnetic"}, "notes_on_the_results": {"notes": ["Those differ slightly, which adds to the error of any difference between the runs, and can by itself fail a check.", "Another cut of this face, which the learned potential puts about as low or lower, wasn't calculated to the end or failed a check.", "The remaining notes are on the crystal's structure and ground state.", "In rougher runs, whose k-points may differ, another magnetic order lies only 2.5 meV per Mn above the one that is given, and has a gap in r²SCAN+rVV10 that is about 0.3 eV narrower."]}, "run_times": {"this_property": ["The learned potential PET-OMat, first guess at the structure, which DFT may not use (72 atoms): 21 s on 4 vCPUs (Intel Xeon).", "The learned potential PET-OMat, screening and relaxations of candidate slabs, 8 runs: from 8 s (at most 96 atoms) to 18 min (at most 200 atoms, 6 faces) on 16 vCPUs (AMD EPYC), summing to 47 min.", "r²SCAN+rVV10 relaxation in a fixed cell, 7 runs (4 k-points, spin-polarised, cell with vacuum): from 3.6 min (216 atoms, 8 steps) to 6.4 min (144 atoms, 21 steps) on 16 vCPUs (Intel Xeon), summing to 35 min.", "r²SCAN+rVV10 single point, 16 runs (spin-polarised): from 30 s (72 atoms, 3×3×3 k-mesh) to 11 min (216 atoms, 9 k-points, cell with vacuum) on 16 vCPUs (Intel Xeon), summing to 44 min.", "r²SCAN+rVV10 single point (216 atoms, 42 k-points, spin-polarised, cell with vacuum): 30 min on 32 vCPUs (Intel Xeon).", "r²SCAN+rVV10 single point with band energies, 4 runs (spin-polarised): from 31 s (72 atoms, 3×3×3 k-mesh, bands at 1 k-point) to 12 min (216 atoms, 6 k-points, bands at 17 k-points, cell with vacuum) on 16 vCPUs (Intel Xeon), summing to 32 min.", "HSE06 single point with band energies (72 atoms, 3×3×3 k-mesh, bands at 3 k-points, spin-polarised): 3.2 min on 32 vCPUs (Intel Xeon).", "HSE06 single point, 3 runs (144 atoms, spin-polarised, cell with vacuum): from 6.2 min (2 k-points) to 8.7 min (4 k-points) on 16 vCPUs (Intel Xeon), summing to 22 min.", "r²SCAN+rVV10 single point (216 atoms, 9 k-points, spin-polarised, cell with vacuum): 88 min on 16 vCPUs (Intel Xeon).", "r²SCAN+rVV10 single point (216 atoms, 42 k-points, spin-polarised, cell with vacuum): 55 min on 32 vCPUs (Intel Xeon).", "Together these used 118 vCPU-hours.", "These runs were for 6 cuts of its faces together."]}}